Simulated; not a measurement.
{"formula": "Ho3InS6", "space_group": "Pnnm", "property": "band gap", "method": {"name": "HSE06, without phonons or spin–orbit coupling", "program": "our DFT code", "known_error": "In our tests on six semiconductors with 4f electrons in the core, HSE06's gap was narrower than the measured one, mostly an edge of absorption, by 0.35 eV on average and by up to 0.6."}, "notes": ["Real 4f levels can lie within the gap, and absorb light below it.", "The gap with spin–orbit coupling isn't calculated, since our PAW files with 4f electrons in the core are only scalar-relativistic.", "Spin–orbit coupling, which is left out, may narrow this gap.", "The remaining notes are on the crystal's structure and ground state.", "Ho is calculated as trivalent, with its 4f electrons held in the core, so their moment and levels are left out. Its PAW file is pslibrary's, regenerated with an added f projector that was set by agreement with VASP."], "structure": {"cell": {"a": 13.423, "b": 16.407, "c": 3.82}, "sites": [["Ho", "4g", 0.2491, 0.1073, 0], ["Ho", "4g", 0.3103, 0.854, 0], ["Ho", "4g", 0.4612, 0.2754, 0], ["In", "2a", 0, 0, 0], ["In", "2c", 0, 0.5, 0], ["S", "4g", 0.1116, 0.8817, 0], ["S", "4g", 0.1127, 0.254, 0], ["S", "4g", 0.1821, 0.7129, 0], ["S", "4g", 0.1928, 0.4792, 0], ["S", "4g", 0.4034, 0.5871, 0], ["S", "4g", 0.4802, 0.1052, 0]], "relaxed_in": "r²SCAN", "starting_structure": "a calculated one from the Materials Project"}, "values": {"band_gap_eV": 1.81, "gap_type": "direct", "valence_top_at": "Γ", "conduction_bottom_at": "Γ", "least_direct_gap_eV": 1.81, "band_gap_with_spin_orbit_eV": null}, "ground_state": {"method": "r²SCAN", "program": "our DFT code", "energy_above_hull_meV_per_atom": 14, "band_gap_eV": 1.34, "magnetic_order_without_4f_moments": "none"}, "notes_on_the_results": {"notes": ["The remaining notes are on the crystal's structure and ground state.", "The crystal's relaxation began in space group P2_12_12 with 40 atoms in the primitive cell, and ended within 0.03 Å of the higher symmetry of space group Pnnm."]}, "run_times": {"this_property": ["Our DFT code, HSE06 single point with band energies (40 atoms, 10 k-points, bands at 7 k-points): 8.5 min on 32 vCPUs (AMD EPYC)."]}}